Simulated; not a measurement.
{"what": "the B 1s and O 1s XPS lines at a defect", "defect": "a dangling bond on Si, backed by three O", "passivant": "B in place of the Si", "place": "4.3 Å into the amorphous SiO₂ from interface 2, Si(110) under SiO₂", "stack": "SiO₂ on Si(110)", "series": ["XPS lines: one dangling bond's passivants (at H127, a dangling bond on Si, backed by three O) in a stack of SiO₂ on Si(110), by the passivant", "XPS lines: B in place of the Si on the dangling bonds in a stack of SiO₂ on Si(110)", "XPS lines: B in place of the X (X is the site's own atom), at the dangling bond that H127 leaves in a stack of SiO₂ on Si(110), and in stacks of the same bonding, by the channel's share of Ge"], "model": "The clean cell has 231 atoms and is 10.9 × 11.5 Å in the plane. It repeats 19 Å of Si and 12 Å of amorphous SiO₂, with no vacuum. In the plane the Si has r²SCAN's lattice constant (a = 5.444 Å). The film is one small, fully bonded network of about 2.3 g/cm³, which stands in for the glass. The channel's atoms with one, two and three bonds to O number 10, 1 and 0 at interface 1, and 10, 0 and 0 at interface 2. The cell is one of 48 networks that were annealed by switching bonds under a model of springs, with six H atoms on chosen sorts of site. The learned potential PET-MAD relaxed the lowest, and r²SCAN chose among eight for a low energy, a clean gap, a small field in the channel and a usual density. The cell was aged until 47 anneals and pushes with PET-MAD proposed nothing that r²SCAN put 0.01 eV lower. r²SCAN then relaxed its atoms and its period. A real interface has many local structures, and this is only one.", "method": "XPS binding energies by ΔSCF in VASP 6.6.1, with plane waves to 420 eV and PAW potentials, in the screened hybrid HSE06, the meta-GGA r²SCAN and the GGA PBEsol, each self-consistent. A binding energy is the total energy with one core electron taken from one atom, less the ground state's, with the atoms held. The valence electrons relax about the hole. The hole is spherical and has no spin, and the other core electrons are frozen, so there are no multiplets, spin–orbit splittings, satellites or widths. The structures were relaxed beforehand in our DFT code's HSE06. The runs have the one k-point (¼, ¼, ¼). The electron leaves the cell, and the hole's periodic images are removed by this study's own solution of Komsa and Pasquarello's model, with the layers' calculated optical permittivities. That leaves a lone hole at its nearest interface, with the thick layer on each side going on for ever, and with any layer of under 8.5 Å between them as it is. No layer has free carriers. The defect has the lowest form that a search found near its site, from starts that were built by rule or proposed by learned potentials. It's named as it was built, and its bonds show what it became. Only a few of the added and near atoms have a hole. Most near ones were picked for a bond to an added atom or for the largest change of their potential in our DFT code, so they aren't typical. Each charge has the spin that a search for lower electronic states found in our DFT code, and keeps it with the hole. Of the charges that stayed at the defect, those given are up to three that HSE06 has lowest as the Fermi level crosses the gap of Si, with the one at its top, and the neutral one of a bare O vacancy. None under −4 was tried, and those over +4 only for some impurities and added protons. The defect's own images are removed by that model too, with static permittivities, and its cell is lined up with the clean stack at the far atoms. The PAW files are B_GW, H, O and Si_GW. VASP's warning from BRMIX comes once, as a charged cell's run starts from neutral atoms' densities, and is harmless there. Where mixing didn't settle, a run went on by direct minimisation, and any error from FEXCP is that first try's.", "known_errors": "Against measurements, this study's HSE06 values (r²SCAN's at metals) were off on average by 0.32 eV (28.4%) in 55 shifts of atoms at interfaces or defects (with the right sign in 50 of the 51 of 0.3 eV or more), 0.33 eV (12.1%) in 16 shifts between layers (with the right sign in 16 of the 16 of 0.3 eV or more) and 0.42 eV (42% of a typical shift of 1 eV) in 38 lines counted from another element's or from a metal's Fermi level. Our marks are 25% with nine right signs in ten for each of the first two groups, and 0.5 eV for the third. By those, the first misses. Without GeO₂'s values, whose miss led us to change Ge's PAW file, the first group was 0.29 eV (26.6%) off, and the first misses. 49 more measured values have no calculated one. A measured peak's assignment to a bonding is itself often inferred, and some were measured on another shell, as Ga's and Ge's 3d. Of the shifts in the first two groups, O's 12 were 0.50 eV (32.1%) off. As a test of the frozen core, HSE06's shifts between gas molecules were set against all-electron ΔSCF in PySCF: B 1s was, in one shift, 0.33 eV (7%) too large; O 1s was, on average over 15 shifts, 0.02 eV (1%) off. In r²SCAN, a cell of twice the area moved six shifts in three clean stacks by up to 0.04 eV (4% of a shift of 1 eV), and a 4 × 4 mesh of k-points by up to 0.01. A shift between two layers includes this model's interface dipole. Its error can only be judged from the band offsets, which have the functional's own error too. In our DFT code's HSE06 its barrier for holes from Si into amorphous SiO₂, as a mean over its interfaces, is 0.91 eV (20%) under the median of 4 laboratories' measurements. Over this study's defects the size checks average 0.02, 0.03 and 0.07 eV at charges 0, ±1 and ±2 (about 9, 3 and 6% of the initial-state changes), though far-reaching forms have none. At ±3 and ±4, where few have one, the correction for the defect's images averages 0.4 eV (25%). No higher charge has one, so those are the least sure. ", "notes": ["No value is given where a run didn't converge or gave no result. That is so in HSE06 for B232 in charge 0.", "No value is given where the hole pulls an empty level under the filled ones, and draws electrons into it, which sudden photoemission need not do. That is so in r²SCAN and PBEsol for B232 in charge 0."], "conventions": "A shift is positive where the binding energy is higher, and counts from a layer's mean line in the clean stack: O 1s from that of the amorphous SiO₂. A mean line is that of the layer's regular inner atoms, with their mean initial state and the mean screening of up to three of them. A shift's initial-state part is that of the core's Kohn–Sham level in the ground state, and its final-state part is the rest, which comes from how the hole is screened. Each binding energy is calculated as a difference from the same line in a gas, and put on an absolute scale by the measured B 1s at 202.85 eV in BF₃ (as given in Beach, Lawrence Berkeley Laboratory report LBL-19459, 1985) and O 1s at 539.9 eV in H₂O (as given in Huang, J. Chem. Theory Comput., 20, 7990, 2024). A shift uses no measured value. The valence edge of Si is its bulk's, at the layer's middle in the clean stack, in each functional's own bands, and a crystal's includes spin–orbit coupling. Its distance from this cell's last filled level is our DFT code's, with r²SCAN's for PBEsol. A measurement from the Fermi level is higher by that level's height over the edge. An IAO charge is an atom's charge in our DFT code's intrinsic atomic orbitals, in HSE06, without the hole. Atoms keep their numbers in the clean stack. A depth counts from the plane that divides two layers, which an interface's own atoms can lie on either side of. Both interfaces are Si(110) under SiO₂. Added atoms follow the last. A change is an atom's binding energy with the defect, less its own in the clean stack. Places in Å count from the defect's centre, with z across the layers.", "mean_lines_of_the_clean_stack": [{"line": "O 1s", "layer": "amorphous SiO₂", "inner_atoms": 34, "of_which_a_hole_counts_in_the_mean": 3, "shift_eV": "the zero", "O 1s binding energy from the valence edge of Si, eV": {"HSE06": 532.06, "r²SCAN": 532.38, "PBEsol": 532.55}, "standard_deviation_of_their_initial_state_shifts_in_PBEsol_eV": 0.11, "slope_of_the_layer's_initial_state_shifts_along_z_in_PBEsol_eV_per_nm": 0.04, "part of the line that is screening by the other layers, in the continuum model, eV": -0.22}], "the_same_atoms_in_the_clean_stack": [{"atom": "O204", "place": "5.3 Å into the amorphous SiO₂ from interface 2", "bonds_angstrom": {"Si139": 1.613, "Si126": 1.63}, "bond_angles_degrees": [125], "iao_charge": -0.92, "O 1s shift, eV": {"HSE06": -0.18, "r²SCAN": -0.17, "PBEsol": -0.18}, "parts_of_PBEsol's_shift_eV": {"initial_state": -0.12, "final_state": -0.06}}, {"atom": "O208", "place": "4.1 Å into the amorphous SiO₂ from interface 2", "bonds_angstrom": {"Si147": 1.593, "Si126": 1.598}, "bond_angles_degrees": [165], "iao_charge": -0.93, "O 1s shift, eV": {"HSE06": -0.25, "r²SCAN": -0.22, "PBEsol": -0.23}, "parts_of_PBEsol's_shift_eV": {"initial_state": -0.23, "final_state": 0.0}}], "with_the_defect": [{"charge": "0", "net_spin_moment_mu_B": 0, "Fermi levels at which our DFT code's HSE06 has it lowest of the charges that stayed at the defect, in eV over the valence edge of Si where that layer comes nearest, in a gap of 1.13 eV": [0.0, 1.13], "place": "4.1 Å into the amorphous SiO₂ from interface 2", "new_bonds_angstrom": {"O172–B232": 1.36, "O204–B232": 1.36, "O208–B232": 1.35}, "atoms_with_a_hole": [{"atom": "B232", "which": "added", "place": "4.1 Å into the amorphous SiO₂ from interface 2", "bonds_angstrom": {"O208": 1.35, "O172": 1.359, "O204": 1.362}, "bond_angles_degrees": [118, 121, 122], "iao_charge": 0.73}, {"atom": "O204", "which": "bonded to the added B", "place": "5.2 Å into the amorphous SiO₂ from interface 2", "bonds_angstrom": {"B232": 1.362, "Si139": 1.621}, "bond_angles_degrees": [130], "iao_charge": -0.71, "O 1s shift, eV": {"HSE06": 0.13, "r²SCAN": 0.12, "PBEsol": 0.12}, "parts_of_PBEsol's_shift_eV": {"initial_state": 0.05, "final_state": 0.07}, "change_eV": {"HSE06": 0.3, "r²SCAN": 0.29, "PBEsol": 0.3}, "parts_of_PBEsol's_change_eV": {"initial_state": 0.17, "final_state": 0.13}}, {"atom": "O208", "which": "bonded to the added B", "place": "4.2 Å into the amorphous SiO₂ from interface 2", "bonds_angstrom": {"B232": 1.35, "Si147": 1.6}, "bond_angles_degrees": [151], "iao_charge": -0.71, "O 1s shift, eV": {"HSE06": 0.01, "r²SCAN": 0.02, "PBEsol": 0.02}, "parts_of_PBEsol's_shift_eV": {"initial_state": -0.08, "final_state": 0.1}, "change_eV": {"HSE06": 0.26, "r²SCAN": 0.24, "PBEsol": 0.24}, "parts_of_PBEsol's_change_eV": {"initial_state": 0.15, "final_state": 0.09}}], "near_atoms_angstrom": {"B232": [0.0, 0.0, 0.0], "O208": [-1.35, -0.09, -0.03], "O172": [0.58, 0.51, 1.12], "O204": [0.74, -0.37, -1.08], "Si139": [0.32, -0.52, -2.64], "Si143": [1.99, 0.52, 1.88], "Si147": [-2.7, -0.93, 0.13], "O210": [-1.09, -1.3, -2.83], "O199": [2.8, -0.84, 1.57], "O194": [0.14, 0.95, -3.23], "O168": [1.21, -3.18, 0.54], "O203": [-2.56, -2.4, -0.52], "O169": [-2.95, -1.25, 1.7], "O212": [2.93, 1.77, 1.42], "O217": [-1.0, -3.08, 1.98], "O215": [-3.84, -0.08, -0.62], "O188": [1.79, 0.63, 3.47]}, "PBEsol's initial-state changes of the near atoms' lines, with no hole, eV": {"O208 1s": 0.15, "O172 1s": 0.08, "O204 1s": 0.17, "Si139 2p": 0.08, "Si143 2p": 0.08, "Si147 2p": 0.03, "O210 1s": 0.03, "O199 1s": -0.01, "O194 1s": 0.02, "O168 1s": 0.03, "O203 1s": -0.01, "O169 1s": -0.02, "O212 1s": 0.02, "O217 1s": 0.02, "O215 1s": 0.04, "O188 1s": 0.0}}], "agreement_of_the_functionals_on_the_changes": {"margin": 0.1, "all methods": {"on_each_atom's_sign": {"agree": 2, "disagree": 0}, "on_each_pair's_order": {"agree": 0, "disagree": 0, "too_close_to_tell": 1}}, "r²SCAN against HSE06": {"on_each_atom's_sign": {"agree": 2, "disagree": 0}, "on_each_pair's_order": {"agree": 0, "disagree": 0, "too_close_to_tell": 1}, "mean_difference": -0.015, "mean_absolute_difference_as_percent_of_the_mean_size": 5.4, "mean_absolute_difference_in_changes_between_atoms_as_percent_of_their_mean_size": null}, "PBEsol against HSE06": {"on_each_atom's_sign": {"agree": 2, "disagree": 0}, "on_each_pair's_order": {"agree": 0, "disagree": 0, "too_close_to_tell": 1}, "mean_difference": -0.01, "mean_absolute_difference_as_percent_of_the_mean_size": 3.6, "mean_absolute_difference_in_changes_between_atoms_as_percent_of_their_mean_size": null}}, "median minutes for one hole on 32 CPUs, with each functional starting from the last one's orbitals": {"PBEsol": 3.0, "r²SCAN": 4.1, "HSE06": 13.1}, "run_times": ["single points of the ground state in VASP, in PBEsol, then r²SCAN, then HSE06, 2 runs (230 to 231 atoms): 1,434 to 1,682 s each on 32 vCPUs (AMD EPYC).", "single points with a core hole in VASP, in PBEsol, then r²SCAN, then HSE06, 8 runs (230 to 231 atoms): 837 to 4,188 s each on 32 vCPUs (AMD EPYC, Intel Xeon)."]}